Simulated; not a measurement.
{"property": "capture of carriers at a defect's level", "host": "α-Al₂O₃", "formula": "Al2O3", "space_group": "R-3c", "defect": "C on a site of Al next to Y on a site of Al", "symbol": "C_Al–Y_Al", "level": "(-1/-2)", "method": "Every value is calculated by DFT, and not measured, in our plane-wave PAW DFT code. Each is under its method's name: the screened hybrid HSE06; DD-r²SCAN, which is r²SCAN with a share of 1/ε∞ = 0.322 of unscreened exact exchange; the middle-range hybrid HISS; or plain r²SCAN, whose gap is too narrow. The cell has 190 sites, on r²SCAN's lattice, with one mean-value k-point and smooth cutoffs centred on 510 eV (HSE06 and HISS) and 540 eV (DD-r²SCAN and r²SCAN). Each charge's start came from a search of many sites, shapes and spins in r²SCAN and HSE06, on an earlier build. HSE06 relaxed those starts. To find two states that a downhill path joins, one charge's structure is then given the other charge and relaxed. Each method relaxed both states at those spins, and followed each along the line through the minima, with closed shells kept unpolarised. Lower electronic states were searched for at both minima's structures, and not at the other points. The points take a looser SCF tolerance than the default, which moved a test's energy by under 0.2 meV. Where the carrier leaves its orbital on the defect, the difference of the two curves is extended as a straight line. Levels have Kumagai and Oba's correction (Phys. Rev. B 89, 195205), and count from that method's own band edges. The ions beyond the cell are added, as a second vibration that a point charge displaces, to the relaxation energies, Huang–Rhys factors, light, barriers and cross-sections. Cross-sections follow Alkauskas, Yan and Van de Walle (Phys. Rev. B 90, 075202), on each method's anharmonic curves. All take HSE06's electron–phonon coupling with the bands within 26 meV of the edge, uncorrected for the cell's charge, and a point charge's Sommerfeld factor at HSE06's harmonic mean mass. That analysis is by our own code. There is no spin–orbit coupling, dispersion term, vibrational entropy or narrowing of the gap by vibrations.", "lab_check": {"result": "This kind missed most of the marks that were set before it was compared with measurements. Only its levels passed. The figures are HSE06's, mostly for Si, Ge and GaN, and no gate oxide or silicon nitride was checked.", "levels": "Passed in HSE06 and DD-r²SCAN, and missed in the other two. 55 of 57 were found, and missed by 0.13 eV on average (10% of the gap), and by up to 0.67. DD-r²SCAN's missed by 0.13, HISS's by 0.18 and r²SCAN's by 0.28. Differences within a host missed by 0.14 eV, which is 90% of their mean size, though those over 0.2 eV had the right sign in 93% of pairs. The only three in oxides (Ga₂O₃ and ZnO) were all about 0.4 eV too shallow (34 to 71% of their depth). HSE06's gaps of GaN and AlN are 8% too narrow, and the other hybrids' 5 to 16% too wide. Oxides' gaps may be further off.", "relaxation_energies": "Missed. 20 were too large by 0.17 eV on average (53% of the measured mean), as an offset and not a factor, and the other hybrids' were larger still. In GaN about 0.07 eV of that comes from how the measured ones are defined. Changes within a host were good to 28%, and those over 0.1 eV had the right sign in 96% of pairs. Ten phonon energies were 37% too low, largely as they leave out the ions beyond the cell.", "light": "Missed. All 16 energies were too low, by 0.45 eV on average (17%; DD-r²SCAN's missed by 12% and HISS's by 11%) and by up to 1.3 in ZnO, though changes over 0.2 eV within a host all had the right sign. Ten widths in GaN were within 11% on average, but their order was unreliable.", "cross_sections": "Missed badly. 30 of 44 got a value. The 16 that release under three times their relaxation energy were off by a median factor of 10, and by up to 10⁵. The other 14 were off by a median factor of about 6,000, and by up to 10¹⁰ or more, nearly all too low, as were all 7 at attractive centres.", "barriers": "Missed. The cross-sections' own had a value for only 11, which missed by 0.02 eV on average, or as much as their size. Of the 16 classical barriers on the curves, 8 were under 0.1 eV, and the rest were 0.12 to 2.3 eV. So a high barrier or a small cross-section here doesn't show that the real capture is slow."}, "known_error": "A random sample, of 69 levels of 25 defects, was repeated in HSE06 in a cell about twice as large, at one k-point. In gaps over 2 eV the levels moved by 0.3% of the gap on average, the relaxation energies by 1.5% of their mean and the barriers by 5% of theirs. In narrower gaps those were 1.3%, 7% and 27%, the last mostly in a few cases. Cross-sections typically moved under twofold, but at worst by over 10⁵ (in Ge). By the later, fuller set of those repeats, about one in nine distances between the minima, and one in seven Huang–Rhys factors, moved by 10% or more. Searching 26 crossings in all coordinates changed their barriers by about 20% of their mean, and lowered 5 by over 0.1 eV. In a small cell, VASP's HSE06 repeated 172 sums of the two relaxation energies to 0.3% of their mean in the wider gaps, and to 0.5% in the narrower. In one more it ended in another electronic state, and was 55% higher. A barrier that rests on an extended curve is rough. Searching 61 defects again, with three times the random moves, found a lower state at 7 of their 183 stable charges (4%).", "definitions": "Q is the mass-weighted distance along the straight line from the higher charge's minimum (x = 0) to the lower's (x = 1). A charge's relaxation energy is its energy at the other's structure above its own minimum. Its phonon energy is from the cell's curvature along Q about that minimum, and its Huang–Rhys factor counts the phonons in its relaxation. A barrier on the curves is the least classical energy at which the two states meet, with the carrier at its band's edge. Tunnelling or a crossing off the line can make a real activation energy far lower, and a repulsive centre's field adds to it. Marcus's is (released − λ)²/4λ, for the mean relaxation energy λ, where the two are within twofold. A capture is inverted if it releases more than the final charge's relaxation energy. Light's energies are vertical ones, between the level and that band's edge. They're given where they lie in the gap and both charges keep the carrier on the defect, and don't show that it glows. A width is at half height, for a Gaussian. It takes one vibration along the line for all those in the cell, and so is narrower than they would give wherever soft and stiff ones both take part. A cross-section is for direct capture by many phonons alone, into one final structure, and is the coefficient over √(3kT/m), with the density-of-states mass. It leaves out capture through excited or hydrogen-like states, other vibrations, Auger capture and light, so a real one can be far larger. The carrier is taken to be in its band, though many oxides trap holes by themselves. A host's atom between the sites, with an empty site beside it, has sometimes just swung aside by about 1 Å, with its bonds whole. A small v is a vacancy.", "notes_with_values_in_HSE06_unless_they_name_another_method": ["Some of these results are doubtful; see the notes after them."], "band_gap_eV": {"HSE06": 8.11, "DD-r²SCAN": 10.15, "HISS": 9.45, "r²SCAN": 7.15}, "level_above_valence_band_eV": {"HSE06": 5.86, "DD-r²SCAN": 6.74, "HISS": 6.41, "r²SCAN": 4.98}, "distance_between_the_minima_u½Å": {"HSE06": 2.22, "DD-r²SCAN": 2.41, "HISS": 2.4, "r²SCAN": 2.2}, "longest_move_of_an_atom_Å": {"HSE06": 0.27, "DD-r²SCAN": 0.33, "HISS": 0.33, "r²SCAN": 0.26}, "part_of_each_relaxation_energy_from_ions_beyond_the_cell_eV": 0.39, "states": [{"charge": -1, "net_spin_μB": 0, "structure_in_HSE06": "One C lies between the sites, with 2 O at 1.32 to 1.34 Å, 1 Al at 2.27 Å and 1 Y at 2.83 Å. One Y lies 0.39 Å from a 6-fold site of Al, with 7 O at 2.04 to 2.97 Å and 1 C at 2.83 Å. A 6-fold site of Al is empty, 1.49 Å from the C and 2.96 Å from the Y. Those two atoms are 2.83 Å apart.", "relaxation_energy_eV": {"HSE06": 1.92, "DD-r²SCAN": 2.11, "HISS": 2.1, "r²SCAN": 1.83}, "phonon_energy_meV": {"HSE06": 52, "DD-r²SCAN": 51, "HISS": 51, "r²SCAN": 51}, "Huang_Rhys_factor": {"HSE06": 33.0, "DD-r²SCAN": 37.0, "HISS": 37.0, "r²SCAN": 32.0}}, {"charge": -2, "net_spin_μB": 1, "structure_in_HSE06": "One C lies between the sites, with 2 O at 1.43 Å, 1 Al at 2.09 Å and 1 Y at 2.76 Å. One Y lies 0.45 Å from a 6-fold site of Al, with 8 O at 2.05 to 2.96 Å and 1 C at 2.76 Å. A 6-fold site of Al is empty, 1.37 Å from the C and 2.89 Å from the Y. Those two atoms are 2.76 Å apart.", "relaxation_energy_eV": {"HSE06": 1.83, "DD-r²SCAN": 2.0, "HISS": 2.0, "r²SCAN": 1.78}, "phonon_energy_meV": {"HSE06": 51, "DD-r²SCAN": 50, "HISS": 50, "r²SCAN": 50}, "Huang_Rhys_factor": {"HSE06": 32.0, "DD-r²SCAN": 36.0, "HISS": 36.0, "r²SCAN": 31.0}}], "electron_capture": {"reaction": "C_Al–Y_Al(-1) + e⁻ → C_Al–Y_Al(-2)", "centre": "repulsive", "energy_released_eV": {"HSE06": 2.25, "DD-r²SCAN": 3.41, "HISS": 3.04, "r²SCAN": 2.17}, "barrier_on_the_curves_eV": {"HSE06": 0.03, "r²SCAN": 0.03}, "Marcus's_barrier_eV": {"HSE06": 0.02, "DD-r²SCAN": 0.22, "HISS": 0.12, "r²SCAN": 0.02}, "emitted_light_eV": {"HSE06": 0.42, "DD-r²SCAN": 1.41, "HISS": 1.04, "r²SCAN": 0.39}, "its_width_at_0_K_eV": {"DD-r²SCAN": 0.78, "HISS": 0.78}, "absorbed_light_that_frees_the_carrier_eV": {"HSE06": 4.17, "DD-r²SCAN": 5.52, "HISS": 5.14, "r²SCAN": 4.0}, "doubts_on_the_cross_section": "With the coupling at C_Al–Y_Al(-1) instead, HSE06 gives 3.1e-20 cm².", "direct_multiphonon_cross_section_at_300_K_cm²": {"HSE06": 4.8e-17, "DD-r²SCAN": 2e-19, "HISS": 3e-18, "r²SCAN": 5.1e-17}, "its_range_among_the_hybrids_in_decades": 2.4, "in_HSE06": {"coupling_eV_per_u½Å": 0.042, "coupling_taken_at": "C_Al–Y_Al(-2)", "Sommerfeld_factor_at_300_K": 0.011, "coefficient_at_300_K_cm³_per_s": 9.1e-10, "cross_section_cm²": {"150 K": 1.2e-17, "450 K": 9e-17}, "its_activation_energy_near_300_K_eV": 0.04}}, "hole_capture": {"reaction": "C_Al–Y_Al(-2) + h⁺ → C_Al–Y_Al(-1)", "centre": "attractive", "energy_released_eV": {"HSE06": 5.86, "DD-r²SCAN": 6.74, "HISS": 6.41, "r²SCAN": 4.98}, "barrier_on_the_curves_eV": {"HSE06": "over 2.5", "DD-r²SCAN": "over 2.5", "HISS": "over 2.5"}, "Marcus's_barrier_eV": {"HSE06": 2.12, "DD-r²SCAN": "over 2.5", "HISS": 2.32, "r²SCAN": 1.39}, "emitted_light_eV": {"HSE06": 3.94, "DD-r²SCAN": 4.63, "HISS": 4.31, "r²SCAN": 3.15}, "its_width_at_0_K_eV": {"HSE06": 0.8, "DD-r²SCAN": 0.83, "HISS": 0.83, "r²SCAN": 0.78}, "absorbed_light_that_frees_the_carrier_eV": {"HSE06": 7.69, "DD-r²SCAN": 8.74, "HISS": 8.4, "r²SCAN": 6.76}, "doubts_on_the_cross_section": "In HSE06 the capture releases over three times its relaxation energy, where one vibration gives far too little, and other routes usually take over. An attractive centre often captures much faster through its hydrogen-like states.", "direct_multiphonon_cross_section_at_300_K_cm²": {"HSE06": "under 1e-24", "DD-r²SCAN": "under 1e-24", "HISS": "under 1e-24", "r²SCAN": "under 1e-24"}, "in_HSE06": {"coupling_eV_per_u½Å": 0.03, "coupling_taken_at": "C_Al–Y_Al(-1)", "Sommerfeld_factor_at_300_K": 31.0}}, "agreement_between_methods": {"the_level_lies": {"in the gap's upper half": "HSE06, DD-r²SCAN, HISS and r²SCAN"}, "the_lower_barrier_on_the_curves_is": {"the electron's": "HSE06, DD-r²SCAN, HISS and r²SCAN"}, "the_electron's_capture_is": {"inverted": "HSE06, DD-r²SCAN, HISS and r²SCAN"}, "the_hole's_capture_is": {"inverted": "HSE06, DD-r²SCAN, HISS and r²SCAN"}, "range_of_λ_among_the_hybrids_as_percent_of_its_mean": 9}, "atoms_in_HSE06": {"orbital_that_takes_the_carrier": "By Löwdin's projections at x = 0.5 and one k-point, which can make like atoms differ, it has 66% on C1 (mostly p), 7% on O3 (mostly p), 6% on O1 (mostly p) and 6% on O2 (mostly p), and 0% on the half of the atoms that is furthest from the defect.", "bonds_and_near_distances_that_change_most_Å_from_-1_to_-2": ["Al1–O14 2.108 → 2.387", "O12–Al1 2.097 → 2.300", "Al1–O13 2.092 → 2.293", "O1–Al2 2.121 → 1.930", "Al1–C1 2.268 → 2.095", "O2–Al3 2.209 → 2.090"], "columns": "atom | place at x = 0, in Å from the defect's middle | move to x = 1, in Å | moments at x = 0 and 1, in μB | Bader charges likewise", "nearest_atoms": ["C1 | 0.27 -0.98 -0.52 | -0.05 0.00 0.11 | 0.00 0.60 | 1.12 0.42", "O1 | 0.92 0.02 0.07 | 0.16 0.07 -0.05 | 0.00 0.08 | -1.46 -1.48", "O2 | 0.67 -2.18 -0.05 | 0.07 -0.08 0.04 | 0.00 0.08 | -1.49 -1.50", "O3 | -1.95 -0.67 0.01 | -0.17 0.01 0.02 | 0.00 0.06 | -1.64 -1.68", "O4 | -2.12 1.82 0.10 | -0.02 0.00 0.00 | 0.00 0.00 | -1.64 -1.65", "O5 | -0.89 0.53 2.25 | 0.01 0.01 -0.02 | 0.00 0.00 | -1.70 -1.71", "O6 | 0.73 3.63 0.09 | -0.01 -0.02 0.00 | 0.00 0.00 | -1.65 -1.66", "O7 | -0.90 -2.17 2.33 | -0.01 0.01 0.00 | 0.00 0.00 | -1.71 -1.71", "O8 | 1.45 -0.86 2.38 | 0.00 0.00 -0.01 | 0.00 0.00 | -1.71 -1.71", "O9 | 1.71 -0.95 -2.19 | 0.05 0.00 -0.03 | 0.00 0.04 | -1.69 -1.72", "Al1 | -0.15 -0.84 -2.74 | 0.05 -0.01 0.27 | 0.00 0.03 | 2.58 2.56", "O10 | -0.99 0.68 -2.18 | -0.02 0.00 0.02 | 0.00 0.00 | -1.68 -1.68", "O11 | 1.40 1.84 -2.13 | 0.00 0.00 0.01 | 0.00 0.00 | -1.68 -1.68", "Al2 | 2.42 0.52 -1.35 | -0.01 -0.01 0.03 | 0.00 0.01 | 2.58 2.58", "Al3 | -0.19 -3.52 1.48 | 0.03 0.06 -0.04 | 0.00 0.01 | 2.59 2.59", "O12 | 0.59 -2.11 -4.24 | 0.01 -0.02 -0.02 | 0.00 0.00 | -1.72 -1.72", "O13 | 0.60 0.42 -4.23 | 0.01 0.02 -0.01 | 0.00 0.00 | -1.72 -1.72", "O14 | -1.60 -0.85 -4.26 | -0.03 0.00 -0.03 | 0.00 0.00 | -1.72 -1.72"]}, "curves_in_HSE06": {"columns": "x | Q in u½Å | the cell's energy in eV above its own minimum, of C_Al–Y_Al(-1) | of C_Al–Y_Al(-2). Brackets mark a point that the curve leaves out, as one charge's electrons are changing their state there or before it, and a dash one that wasn't obtained.", "points": ["-1.23 | -2.74 | 2.615 | –", "-0.92 | -2.04 | 1.410 | (4.413)", "-0.61 | -1.35 | 0.608 | (3.476)", "-0.30 | -0.66 | 0.145 | 2.364", "0.00 | 0.00 | 0.000 | 1.440", "0.25 | 0.56 | 0.098 | 0.825", "0.50 | 1.11 | 0.389 | 0.373", "0.75 | 1.67 | 0.865 | 0.094", "1.00 | 2.22 | 1.520 | 0.000", "1.31 | 2.90 | 2.555 | 0.145", "1.62 | 3.60 | 3.876 | 0.605", "1.94 | 4.31 | 5.455 | 1.406", "2.27 | 5.04 | 7.326 | 2.608"]}, "host_crystal": {"primitive_cell_Å": ["-4.7596 0.0000 0.0000", "2.3798 -4.1219 0.0000", "-2.3798 1.3740 4.3321"], "supercell_matrix": [[-2, -3, -1], [0, 2, -1], [3, 0, -1]], "nearest_image_Å": 12.7, "means_over_directions_in_r²SCAN": {"optical_permittivity": 3.1, "static_permittivity": 10.1, "mean_longitudinal_optical_phonon_meV": 108}, "masses_of_one_band_and_valley_in_HSE06": {"electron": {"density_of_states": 0.38, "harmonic_mean": 0.38}, "hole": {"density_of_states": 2.1, "harmonic_mean": 0.9}}}, "notes_on_the_results": {"notes_with_values_in_HSE06_unless_they_name_another_method": ["This C_Al–Y_Al(-1) lies 0.31 eV above the lowest that was found at that charge, and so is metastable. The level between the two charges' lowest states is at 6.16 eV from the valence band's edge.", "In C_Al–Y_Al(-1), C has left its site.", "In C_Al–Y_Al(-2), C has left its site.", "C_Al–Y_Al(-2) is never the lowest charge (a negative U), by at least 0.08 eV: -1 and -3 are equal at 6.09 eV from the valence band's edge."]}, "run_times": ["HSE06 relaxation and search for lower electronic states in our DFT code, 4 runs (190 atoms): 20 to 28 s each on one H100.", "HSE06 in our DFT code: both charges' relaxations, the points of both curves, and the searches for lower electronic states (190 atoms): 151 s on one H100.", "HSE06 relaxation of the perfect supercell, and band edges in the primitive cell, in our DFT code (190 atoms): 22 s on one H200.", "HSE06 electron–phonon couplings with the band edges in our DFT code (190 atoms): 116 s on one H100.", "DD-r²SCAN in our DFT code: both charges' relaxations, the points of both curves, and the searches for lower electronic states (190 atoms): 198 s on one H100.", "DD-r²SCAN relaxation of the perfect supercell, and band edges in the primitive cell, in our DFT code (190 atoms): 14 s on one H200.", "HISS in our DFT code: both charges' relaxations, the points of both curves, and the searches for lower electronic states (190 atoms): 196 s on one H100.", "HISS relaxation of the perfect supercell, and band edges in the primitive cell, in our DFT code (190 atoms): 28 s on one H200.", "r²SCAN in our DFT code: both charges' relaxations, the points of both curves, and the searches for lower electronic states (190 atoms): 576 s on 32 vCPUs (Intel Xeon 6975P-C).", "r²SCAN relaxation of the perfect supercell, and band edges in the primitive cell, in our DFT code (190 atoms): 12 s on 32 vCPUs (AMD EPYC)."]}